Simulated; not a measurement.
{"formula": "Ca2CuO2Cl", "space_group": "R-3m", "property": "spin–orbit splittings at the band edges", "method": {"name": "r²SCAN with spin–orbit coupling", "program": "dft", "known_error": "In our tests on 11 semiconductors with no atom heavier than tellurium, r²SCAN's split-off energies were typically 5% under the measured ones (in Carrier and Wei, arXiv:cond-mat/0403409), while its gaps are usually too narrow, and its spin splittings have had only one test against measurement (Sakano et al., arXiv:1205.3005)."}, "notes": ["The bands, and so the gap, were made self-consistent with spin–orbit coupling, with no atom moved.", "The crystal has an inversion, which with time reversal keeps every level twofold, so no band's spins are split.", "Coordinates of k are in the reciprocal axes of the conventional cell.", "The remaining notes are on the crystal's structure and ground state.", "r²SCAN binds monovalent Cu in oxides too weakly against divalent Cu and the metal, by about 0.1 eV for each Cu atom in our test against measurement. So it makes Cu₂O unstable against CuO and Cu, though the real one is stable.", "r²SCAN puts Cu's and Ag's filled d levels too high, so such a compound's gap is typically 0.8 to 1.5 eV too narrow, and can close."], "structure": {"cell": {"a": 3.73, "c": 26.934}, "sites": [["Ca", "6c", 0, 0, 0.2427], ["Cu", "3a", 0, 0, 0], ["O", "6c", 0, 0, 0.0669], ["Cl", "3b", 0, 0, 0.5]], "relaxed_in": "r²SCAN", "starting_structure": "a calculated one, made by putting other elements into a structure from the Materials Project or the Crystallography Open Database and relaxing it with the learned potential PET-OMat"}, "values": {"r²SCAN_gap_without_the_coupling_eV": 3.17, "r²SCAN_gap_with_the_coupling_eV": 3.14, "valence_top_at": "zone-boundary point k = (0.5, 0, 0.5)", "conduction_bottom_at": "zone-boundary point k = (0.5, 0, 0.5)", "valence_split_off_energy_eV": 0.18, "valence_spin_splitting_meV": 0, "valence_spin_splitting_coefficient_α_eV_Å": 0, "conduction_spin_splitting_meV": 0, "conduction_spin_splitting_coefficient_α_eV_Å": 0}, "ground_state": {"method": "r²SCAN", "program": "dft", "energy_above_hull_meV_per_atom": 2, "magnetic_order": "none"}, "notes_on_the_results": {"notes": ["Without the coupling, the valence edge at the zone-boundary point k = (0.5, 0, 0.5) has three levels within 210 meV. With it, the second pair of levels there lies 61 meV lower than the first, and the third 287 meV lower. That fits one threefold level which the crystal field has split, with a split-off energy of 180 meV, though the levels' orbitals weren't examined.", "Without the coupling, the conduction edge isn't a threefold level that lies clear of the other bands, so it gets no split-off energy."]}, "run_times": {"this_property": ["r²SCAN+SOC single point with band energies (6 atoms, 100 k-points, with a search for the band edges over many further k-points): 9 s on 16 vCPUs (Intel Xeon)."]}}